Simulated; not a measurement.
{"formula": "RbInI4", "space_group": "R3c", "property": "band gap", "method": {"name": "HSE06, without phonons or spin–orbit coupling, but for the values that name the coupling", "program": "dft", "known_error": "In our tests on 31 oxides and halides of Zn, Cd, Ga, In, Ge, Sn or Sb, HSE06's gap was nearly always narrower than the measured one, by 0.55 eV on average."}, "notes": ["The change that spin–orbit coupling makes to the gap is from HSE06 made self-consistent with it.", "HSE06's band edges weren't searched for again with the coupling, so its gap with that may really be narrower."], "caution": "The crystal's structure or ground state is in some doubt; see the notes after the results.", "structure": {"cell": {"a": 24.139, "c": 9.738}, "sites": [["Rb", "18b", 0.0084, 0.2145, 0], ["In", "18b", 0.0136, 0.1996, 0.5226], ["I", "18b", 0.0392, 0.115, 0.3934], ["I", "18b", 0.0448, 0.4928, 0.3423], ["I", "18b", 0.0607, 0.3876, 1.001], ["I", "18b", 0.1997, 0.4444, 0.3611]], "relaxed_in": "r²SCAN+rVV10", "starting_structure": "a measured one from the Crystallography Open Database"}, "values": {"band_gap_eV": 3.47, "gap_type": "direct", "valence_top_at": "Γ", "conduction_bottom_at": "Γ", "least_direct_gap_eV": 3.47, "band_gap_with_spin_orbit_eV": 3.16, "least_direct_gap_with_spin_orbit_eV": 3.16}, "ground_state": {"method": "r²SCAN+rVV10", "program": "dft", "energy_above_hull_meV_per_atom": 0, "band_gap_eV": 2.9, "band_gap_with_spin_orbit_eV": 2.64, "magnetic_order": "none"}, "notes_on_the_results": {"notes": ["The remaining notes are on the crystal's structure and ground state.", "Learned potentials relaxed some other structures of this formula and put them higher, and DFT didn't calculate them, so one may still be lower.", "The ground state's band edges weren't searched for again with spin–orbit coupling, so its gap with that may be too wide."]}, "run_times": {"this_property": ["HSE06 single point with band energies (36 atoms, 4 k-points, bands at 3 k-points): 6.0 min on 32 vCPUs (Intel Xeon).", "HSE06 single point (36 atoms, 4 k-points): 56 s on 32 vCPUs (Intel Xeon).", "HSE06+SOC single point (36 atoms, 4 k-points): 11 min on 32 vCPUs (Intel Xeon).", "Together these used 9.4 vCPU-hours."]}}